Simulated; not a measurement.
{"formula": "TiFeCoAl", "space_group": "F-43m", "property": "relaxed structure and formation energy", "method": {"name": "r²SCAN", "program": "dft", "known_error": "On alloys and other crystals with few anions or none in our tests, it missed measured formation enthalpies by 0.05 eV per atom and volumes by 1.5% on average. Its competing phases and elements may have used one too. Put on one zero, their energies agreed within 0.13 meV per atom in nine of ten, but about one magnetic run in fifty ended in another state."}, "notes": ["A learned potential took the relaxation's first steps, and DFT finished it. No distortion of lower symmetry was looked for, except any that an order of spins or orbitals brings, so the crystal may be unstable against one.", "The hull is built from a list of measured and predicted phases of these elements, in the same method. Most of those were relaxed by a learned potential and then loosely by DFT, which in a few left the potential's cell as it was.", "In our tests the cohesive energies of 22 transition metals missed by 0.4 eV per atom on average, and a compound carries its elements' errors in proportion.", "Our list of phases has no other structure of this formula, so none was compared.", "The relaxed crystal is itself among the listed phases, one from the Materials Project.", "r²SCAN puts the magnetic metals Cr, Fe and Co too low in energy beside many of their compounds, so one that has been made can seem unstable, most of all where that element is among its competing phases. In our tests, the formation energies of CoSb, Co₂P, Zr₂Co, HfCo₂, FeGe, FeSi and Cr₃Si lay about 0.1 to 0.2 eV per atom above measured ones, but those of Pt's alloys with Cr or Fe (CrPt₃, FePt, FePt₃ and Fe₃Pt) lay about as far below.", "In an intermetallic compound, boride, carbide or silicide of a transition metal, the gap in r²SCAN can be too wide as well as too narrow."], "caution": "Some of these results are doubtful; see the notes after them.", "values": {"formation_energy_eV_per_atom": -0.467, "energy_above_hull_meV_per_atom": 0, "cohesive_energy_eV_per_atom": 4.88, "band_gap_eV": 0.43, "gap_is_direct": true, "least_direct_gap_eV": 0.43, "density_g_per_cm3": 6.59, "volume_Å3_per_atom": 11.95, "magnetic_order": "none", "dimensions_of_bonding": 3, "is_polar": false, "nearest_neighbours_Å": {"Fe–Al": 2.49, "Ti–Co": 2.49, "Ti–Fe": 2.49}, "neighbours": {"Ti": "4 Fe at 2.49 Å, 4 Co at 2.49 Å and 6 Al at 2.88 Å", "Fe": "4 Ti at 2.49 Å, 4 Al at 2.49 Å and 6 Co at 2.88 Å", "Co": "4 Ti at 2.49 Å, 4 Al at 2.49 Å and 6 Fe at 2.88 Å", "Al": "4 Fe at 2.49 Å, 4 Co at 2.49 Å and 6 Ti at 2.88 Å"}, "lowest_mixture_of_other_formulas": [{"formula": "Co2TiAl", "space_group": "Fm-3m", "share_of_atoms": 0.5, "formation_energy_eV_per_atom": -0.604, "structure_is_from": "the Materials Project"}, {"formula": "Ti2Fe3Al", "space_group": "P6_3/mmc", "share_of_atoms": 0.333, "formation_energy_eV_per_atom": -0.31, "structure_is_by_analogy": true}, {"formula": "Fe2Al", "space_group": "P-3m1", "share_of_atoms": 0.125, "formation_energy_eV_per_atom": -0.227, "structure_is_from": "Alexandria"}, {"formula": "TiAl2", "space_group": "I4_1/amd", "share_of_atoms": 0.042, "formation_energy_eV_per_atom": -0.471, "structure_is_from": "the Materials Project"}], "energy_above_that_mixture_meV_per_atom": -14}, "structure": {"cell": {"a": 5.761}, "sites": [["Ti", "4a", 0, 0, 0], ["Fe", "4c", 0.25, 0.25, 0.25], ["Co", "4d", 0.75, 0.75, 0.75], ["Al", "4b", 0.5, 0.5, 0.5]], "relaxed_in": "r²SCAN", "before_relaxation": {"source": "a calculated one from the Materials Project", "space_group": "F-43m", "cell": {"a": 5.81}, "sites": [["Ti", "4a", 0, 0, 0], ["Fe", "4c", 0.25, 0.25, 0.25], ["Co", "4d", 0.75, 0.75, 0.75], ["Al", "4b", 0.5, 0.5, 0.5]]}}, "notes_on_the_results": {"notes": ["With a gap as narrow as this crystal's, r²SCAN can put the wrong valley lowest, as it does in Ge.", "The formation energy is relative to ω-Ti (lower in r²SCAN than its usual form), ferromagnetic bcc Fe, ferromagnetic fcc Co (lower in r²SCAN than its usual form) and fcc Al.", "No lower state came from starting with parallel or opposed spins.", "The band gap is direct, at Γ. The conduction bands are as low at a point near k = (0.41, 0, 0), to within 0.01 eV. Here k is in the reciprocal axes of the conventional cell."]}, "run_times": {"relaxation_and_ground_state": ["r²SCAN single point, 6 runs: from 4 s (4 atoms, 9×9×9 k-mesh) to 23 s (8 atoms, 256 k-points, spin-polarised, light settings) on 4 vCPUs, summing to 65 s.", "r²SCAN relaxation (4 atoms, 7×7×7 k-mesh, 4 steps): 6 s on 4 vCPUs (Intel Xeon).", "r²SCAN relaxation, 2 runs (8 atoms, 392 k-points, spin-polarised, 7 steps): 13 to 15 s each on 16 vCPUs (AMD EPYC).", "r²SCAN single point (4 atoms, 8×8×8 k-mesh, spin-polarised, light settings): 8 s on 4 vCPUs (AMD EPYC).", "r²SCAN single point with band energies, 2 runs (4 atoms, 8×8×8 k-mesh): 6 s (bands at 8 k-points) and 7 s (bands at 97 k-points) on 4 vCPUs (AMD EPYC).", "Together these used 14 vCPU-minutes."]}}